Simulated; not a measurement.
{"title": "Cl* + H* → HCl(g), at neighbouring atoms of two dimers in one row (Si–Cl and Si–H) on otherwise H-covered Si(001)-2×1, with one Ge atom just under the site", "sort": "recombinative desorption", "process": "epitaxy on Si from the vapour, or its doping, pretreatment or contamination", "equation": "Cl* + H* → HCl(g)", "surface": "H-covered Si(001)-2×1, with one Ge atom just under the site: rows of dimers, eight to a cell. Each dangling bond bears H, except at the reacting site. The site is neighbouring atoms of two dimers in one row (Si and Si), of which the first bears Cl and the second H. In the equation, * marks a group on the surface.", "series": [{"series": "recombinative desorption, as a guest atom changes (reaction: Cl* + H* → HCl(g); crystal: Si; face: (001)-2×1; cover of the other sites: H; at neighbouring atoms of two dimers in one row (Si–Cl and Si–H))", "what_changes": "a guest atom", "here": "with one Ge atom just under the site"}, {"series": "recombinative desorption, as the reaction changes (crystal: Si; face: (001)-2×1; cover of the other sites: H; site: neighbouring atoms of two dimers in one row; a guest atom: with one Ge atom just under the site)", "what_changes": "the reaction", "here": "Cl* + H* → HCl(g), at neighbouring atoms of two dimers in one row (Si–Cl and Si–H)"}, {"series": "recombinative desorption, as the site changes (reaction: Cl* + H* → HCl(g); crystal: Si; face: (001)-2×1; cover of the other sites: H; a guest atom: with one Ge atom just under the site)", "what_changes": "the site", "here": "at neighbouring atoms of two dimers in one row (Si–Cl and Si–H)"}, {"series": "recombinative desorption, as the cover of the other sites changes (reaction: Cl* + H* → HCl(g); crystal: Si; face: (001)-2×1; a guest atom: with one Ge atom just under the site; at neighbouring atoms of two dimers in one row (Si–Cl and Si–H))", "what_changes": "the cover of the other sites", "here": "H"}], "method": {"slab": "The slab has 7 atomic layers, and was built at the bulk's r²SCAN+rVV10 lattice constants. Its lowest two layers are held, as is the underside's ending of H. The top's reconstruction and cover were chosen, and weren't tested against others. For this record DFT relaxed all but the 64 held atoms of the slab's 160 (GeSi₁₁₁H₄₇Cl), in a periodic cell of 15.37 by 15.37 Å at 90° (2.36 nm²) that is 25 Å high.", "dft": "Plane-wave PAW DFT in our DFT code, with a cutoff of 510 eV (around which the plane waves fade out), the single k-point (0.25, 0.25), Gaussian smearing of 0.02 eV and a dipole correction. Each gas is one molecule in a box, at the same cutoff. Structures were converged on r²SCAN+rVV10's own forces, to 0.03 eV/Å unless a doubt says otherwise, by our optimiser, in which a learned potential only chooses the next point. Each energy is then a single point with a search for lower electronic states, magnetic ones included. The values in HSE06-D3(BJ), rev-vdW-DF2 and RPBE are such single points on r²SCAN+rVV10's structures, and not those methods' own minima or saddles. RPBE has no dispersion term, so can put a state that dispersion binds, as it does a large adsorbed molecule, far too high.", "search": "Paths were searched with the potential PET-MAD (PET-MAD-S 1.6, learned from r²SCAN without spin), with D3(BJ) added. From 1 choice of reacting atoms it relaxed 283 poses with the bonds half made, tried to climb from 1 of them to saddles, and drove the bonds from 78 other starts, and found 2 paths, repeats included. One of the lowest paths was then tried in DFT. Each saddle has a negative curvature in DFT, and was followed down on both sides. A lower path, or another reaction altogether, may exist.", "clusters": "A value “on a cluster” is the slab's in HSE06-D3(BJ), plus the named method's less HSE06-D3(BJ)'s on H15ClGeSi8, which is cut from each structure around the reacting atoms, with H on its 12 cut bonds. A gas is its own cluster. Those runs are our DFT code's, all-electron and scalar-relativistic, with the functionals in x2c-TZVPPall with added diffuse functions, and with no counterpoise correction. CCSD(T) is on restricted Hartree–Fock orbitals, with a frozen core and frozen natural orbitals, in x2c-TZVPPall, and MP2 adds the step to x2c-QZVPPall with diffuse functions, without extrapolating. Whatever the cluster leaves out, such as most of a molecule's binding by dispersion, stays the hybrid's.", "zero_point_terms": "They are harmonic, from the vibrations of 11 atoms at and around the reacting bonds, with all the others held. Each is for r²SCAN+rVV10's own states, and needn't suit a method whose value is between others."}, "known_errors": ["This sort of step missed our check against measurements. Against 6 measured barriers to the desorption of H₂ from Si, Ge and diamond, and of HCl and HBr from Ge, with zero-point terms added and the lowest of our mechanisms for each, r²SCAN+rVV10 was off by 0.33 eV on average (15% of their mean size), and too high in 4. On the same structures the error was 0.34 eV (15%) in HSE06-D3(BJ), 0.43 eV (19%) in rev-vdW-DF2, 0.49 eV (21%) in RPBE. Of 8 differences over 0.3 eV between those cases, r²SCAN+rVV10 had the right sign in 8, and was off by 0.63 eV (39%) on average. Most of the references rest on desorption peaks with an assumed prefactor, and are uncertain by about 15%. The largest misses, on diamond, are each for one mechanism. ", "In 94 random steps of this kind, a second search with two to four times the tries found a path more than 0.1 eV lower, or one with no barrier, in 6, where barriers averaged 1.0 eV. Six slower ones hadn't ended, and neither search can find a mechanism that wasn't among its routes.", "On our structures, mostly of non-metals, VASP's single points repeated 133 of r²SCAN+rVV10's barriers to 0.008 eV on average (1% of their mean size), and 159 reaction energies to 0.012 eV (1%). A finer k-mesh moved such values by under 0.01 eV on average (under 1%), and by 0.17 eV at most.", "Energies are electronic ones, extrapolated to no smearing, with no zero-point, thermal or entropy terms and no spin–orbit coupling. They hold for this slab and coverage, and the slab's size wasn't varied for this case."], "reacting_bonds": {"site_and_mechanism": "the two groups join and leave", "bonds_to_form": ["Cl160–H159"], "bonds_to_break": ["Si15–H159"], "bonds_free_to_break_or_stay": ["Si11–Cl160"]}, "outcome": "One saddle was found on the path. The path's end lies 0.15 eV above the saddle, so the whole step needs more than its barrier. The path's largest rise is from the surface before the step to the products apart.", "values": [{"quantity": "barrier, for a part of the step", "definition": "The energy of the saddle less that of the surface before the step.", "eV": {"r²SCAN+rVV10": 3.0, "CCSD(T) on a cluster": null, "HSE06-D3(BJ)": 2.97, "rev-vdW-DF2": 2.76, "RPBE": 2.72, "ωB97M-V on a cluster": null}, "agreement": "The slab's 3 methods with dispersion span 0.24 eV, or 8% of r²SCAN+rVV10's value.", "zero_point_term_to_add_eV": {"r²SCAN+rVV10": -0.08}}, {"quantity": "largest rise", "definition": "Each method's own largest rise from one state to a later one, between the reactants and the products, among the states that it calculated. In r²SCAN+rVV10 it's from the surface before the step to the products apart.", "eV": {"r²SCAN+rVV10": 3.18, "CCSD(T) on a cluster": null, "HSE06-D3(BJ)": 3.17, "rev-vdW-DF2": 3.11, "RPBE": 2.85, "ωB97M-V on a cluster": null}, "agreement": "The slab's 3 methods with dispersion span 0.07 eV, or 2% of r²SCAN+rVV10's value.", "zero_point_term_to_add_eV": {"r²SCAN+rVV10": -0.08}}, {"quantity": "reaction energy", "definition": "The energy of the products apart less that of the surface before the step. It's negative where the step releases energy. The surface after is the lowest of 3 relaxed forms.", "eV": {"r²SCAN+rVV10": 3.18, "CCSD(T) on a cluster": null, "HSE06-D3(BJ)": 3.17, "rev-vdW-DF2": 3.11, "RPBE": 2.76, "ωB97M-V on a cluster": null}, "agreement": "The slab's 3 methods with dispersion agree on the sign, and span 0.07 eV, or 2% of r²SCAN+rVV10's value. RPBE, without dispersion, has the same sign as r²SCAN+rVV10.", "zero_point_term_to_add_eV": {"r²SCAN+rVV10": -0.08}}, {"quantity": "reaction energy before anything leaves", "definition": "The energy of the path's end less that of the surface before the step.", "eV": {"r²SCAN+rVV10": 3.14, "CCSD(T) on a cluster": 3.2, "HSE06-D3(BJ)": 3.08, "rev-vdW-DF2": 2.85, "RPBE": 2.85, "ωB97M-V on a cluster": 3.2}, "agreement": "The slab's 3 methods with dispersion agree on the sign, and span 0.29 eV, or 9% of r²SCAN+rVV10's value. RPBE, without dispersion, has the same sign as r²SCAN+rVV10.", "zero_point_term_to_add_eV": {"r²SCAN+rVV10": -0.04}}, {"quantity": "desorption energy of what leaves", "definition": "The energy of the products apart less that of the path's end. It includes the surface's relaxation afterwards, and no barrier to it was searched for.", "eV": {"r²SCAN+rVV10": 0.03, "CCSD(T) on a cluster": null, "HSE06-D3(BJ)": 0.08, "rev-vdW-DF2": 0.25, "RPBE": -0.09, "ωB97M-V on a cluster": null}, "agreement": "The slab's 3 methods with dispersion agree on the sign, and span 0.22 eV.", "zero_point_term_to_add_eV": {"r²SCAN+rVV10": -0.04}}], "notes": ["Where two minima follow each other on the path, the saddle between them wasn't located. They can differ in conformation or in bonding.", "No rate is given, since the barrier or the vibrations that were calculated don't support one.", "CCSD(T) on a cluster gave no energy for the saddle and the surface after the step. A closed shell or a doublet on the cluster can't stand for the slab's spin.", "HSE06-D3(BJ)'s values, and those on a cluster that build on them, are less sure, since the program warned of the path's end (dispersion reference change).", "ωB97M-V on a cluster gave no energy for the saddle and the surface after the step. A closed shell or a doublet on the cluster can't stand for the slab's spin."], "states": {"about": "All of these are r²SCAN+rVV10's, unless a key names another method. An atom's number is its place in the cell, and a bonded neighbour is any atom within about 1.3 times the sum of the covalent radii, which at a saddle can be a mere contact. Energies count from the surface before the step, with any arriving gas far away. An imaginary wavenumber is from DFT's curvature along a direction that the optimiser's model gave, so its size is a lower limit. Stiff vibrations are the harmonic ones above 1300 cm⁻¹, of the atoms around the reacting bonds alone. Bader's charges are left out where their basins were doubtful, and on a slab with covalent bonds between like atoms, where their signs can mislead. Löwdin's are on another scale, and are too positive by the electrons that their orbitals miss, as their mean shows. Atoms' moments are Hirshfeld's. A slab's gap and edges are those of the whole thin slab at its k-points, surface states and underside included, so they aren't the material's own. Those points omit Γ, so they can overstate even the slab's gap, and serve only to compare states. Where a molecule has no bound empty level, its LUMO is a state of its box. The dipole is the whole cell's, and is positive where its positive end is on top.", "in_order": [{"state": "the surface before the step", "is": "a minimum", "energy_eV": 0.0, "lengths_Å": {"Cl160–H159": 3.83, "Si15–H159": 1.49, "Si11–Cl160": 2.08}, "stiff_vibrations_per_cm": [2158, 2163, 2167], "bonded_neighbours_Å": {"Si11": "Cl160 2.08, Si27 2.35, Si12 2.41, Ge23 2.39", "Si15": "H159 1.49, Si27 2.35, Si31 2.35, Si16 2.41", "H159": "Si15 1.49", "Cl160": "Si11 2.08"}, "loewdin_charges_e": {"Si11": 0.4, "Si15": 0.15, "H159": -0.04, "Cl160": -0.24, "mean of all atoms": 0.04}, "gap_eV": {"r²SCAN+rVV10": 1.97, "HSE06-D3(BJ)": 2.43}, "band_edges_from_the_vacuum_eV": {"r²SCAN+rVV10": {"highest_filled": -5.47, "lowest_empty": -3.5}, "HSE06-D3(BJ)": {"highest_filled": -5.73, "lowest_empty": -3.3}}, "dipole_e_Å": 0.07}, {"state": "the path's start", "is": "a minimum", "energy_eV": 0.0, "lengths_Å": {"Cl160–H159": 3.83, "Si15–H159": 1.49, "Si11–Cl160": 2.08}}, {"state": "the saddle", "is": "a saddle", "energy_eV": 3.0, "lengths_Å": {"Cl160–H159": 1.35, "Si15–H159": 2.19, "Si11–Cl160": 3.37}, "angles_deg": {"Si15–H159–Cl160": 163, "Si11–Cl160–H159": 77}, "imaginary_wavenumber_per_cm": 107, "stiff_vibrations_per_cm": [1850, 2159, 2169], "bonded_neighbours_Å": {"Si11": "Si27 2.31, Si12 2.39, Ge23 2.37", "Si15": "Si27 2.34, Si31 2.35, Si16 2.41", "H159": "Cl160 1.35", "Cl160": "H159 1.35"}, "loewdin_charges_e": {"Si11": 0.15, "Si15": -0.08, "H159": 0.2, "Cl160": -0.22, "mean of all atoms": 0.04}, "moments_muB": {"cell": 0.0, "Si11": 0.36, "Si15": -0.28}, "gap_eV": {"r²SCAN+rVV10": 0.54, "HSE06-D3(BJ)": 0.75}, "dipole_e_Å": -0.06}, {"state": "intermediate 1", "is": "a minimum", "energy_eV": 2.96, "lengths_Å": {"Cl160–H159": 1.32, "Si15–H159": 2.3, "Si11–Cl160": 3.77}}, {"state": "the path's end", "is": "a minimum", "energy_eV": 3.14, "lengths_Å": {"Cl160–H159": 1.29, "Si15–H159": 5.74, "Si11–Cl160": 2.74}, "stiff_vibrations_per_cm": [2140, 2160, 2809], "bonded_neighbours_Å": {"Si11": "Si27 2.31, Si12 2.39, Ge23 2.37", "Si15": "Si27 2.37, Si31 2.39, Si16 2.45", "H159": "Cl160 1.29", "Cl160": "H159 1.29"}, "loewdin_charges_e": {"Si11": 0.26, "Si15": -0.2, "H159": 0.28, "Cl160": -0.03, "mean of all atoms": 0.04}, "gap_eV": {"r²SCAN+rVV10": 1.01, "HSE06-D3(BJ)": 1.37}, "dipole_e_Å": 0.3}, {"state": "the surface after the step", "is": "a minimum", "stiff_vibrations_per_cm": [2157, 2160], "bonded_neighbours_Å": {"Si11": "Si27 2.34, Si12 2.40, Ge23 2.38", "Si15": "Si27 2.34, Si31 2.34, Si16 2.40"}, "loewdin_charges_e": {"Si11": 0.05, "Si15": 0.03, "mean of all atoms": 0.04}, "moments_muB": {"cell": 0.0, "Si11": -0.58, "Si15": 0.57}, "gap_eV": {"r²SCAN+rVV10": 1.26, "HSE06-D3(BJ)": 1.57}, "band_edges_from_the_vacuum_eV": {"r²SCAN+rVV10": {"highest_filled": -5.13, "lowest_empty": -3.87}, "HSE06-D3(BJ)": {"highest_filled": -5.3, "lowest_empty": -3.73}}, "dipole_e_Å": 0.19}, {"state": "the leaving gas", "is": "a molecule of HCl", "lengths_Å": {"Cl160–H159": 1.28}, "stiff_vibrations_per_cm": [2971], "bonded_neighbours_Å": {"H159": "Cl160 1.28", "Cl160": "H159 1.28"}, "loewdin_charges_e": {"H159": 0.28, "Cl160": -0.19, "mean of all atoms": 0.05}, "homo_lumo_gap_eV": {"r²SCAN+rVV10": 7.77, "HSE06-D3(BJ)": 8.29}}]}, "structures": {"about": "Positions in Å of the reacting groups and the atoms that hold them, with the vacuum along +z. The slab is periodic in its plane, so two bonded atoms may be printed a cell apart. The minima and saddles are r²SCAN+rVV10's.", "the path's start": "Si11 8.42 7.72 14.98; Si12 10.83 7.69 14.99; Si15 8.41 11.54 14.99; Si16 10.82 11.53 14.99; Ge23 7.77 5.76 13.79; Si27 7.79 9.63 13.76; Si31 7.80 13.45 13.77; H159 7.87 11.53 16.38; Cl160 7.67 7.74 16.93", "the saddle": "Si11 8.47 7.74 14.82; Si12 10.86 7.70 14.98; Si15 8.40 11.55 15.02; Si16 10.81 11.54 14.99; Ge23 7.76 5.74 13.78; Si27 7.76 9.68 13.77; Si31 7.80 13.44 13.77; H159 8.00 10.37 16.83; Cl160 7.97 9.37 17.73", "the path's end": "Si11 8.50 7.79 14.62; Si12 10.87 7.71 14.94; Si15 8.28 11.58 15.33; Si16 10.71 11.55 15.03; Ge23 7.76 5.74 13.71; Si27 7.76 9.83 13.82; Si31 7.82 13.37 13.82; H159 7.61 6.12 16.97; Cl160 7.60 7.40 17.17"}, "run_times": ["relaxations with the learned potential PET-MAD and D3(BJ) (160 atoms): 27 s on 8 vCPUs (AMD EPYC).", "search for the step's paths with the learned potential PET-MAD and D3(BJ), 2 runs (160 atoms): 5,520 to 10,155 s each on 16 vCPUs (Intel Xeon).", "search for the lowest product with the learned potential PET-MAD and D3(BJ) (160 atoms): 147 s on 16 vCPUs (AMD EPYC).", "r²SCAN+rVV10 relaxation in our DFT code, with the learned potential PET-MAD choosing the steps, 14 runs (158 to 160 atoms): 59 to 374 s each on 16 vCPUs (AMD EPYC).", "r²SCAN+rVV10 single point in our DFT code, with a search for lower electronic states, 19 runs (158 to 160 atoms): 107 to 593 s each on 16 vCPUs (AMD EPYC, Intel Xeon).", "r²SCAN+rVV10 relaxation of a molecule in our DFT code, with the learned potential PET-MAD choosing the steps, 2 runs (2 atoms): 13 to 14 s each on 8 vCPUs (AMD EPYC).", "r²SCAN+rVV10 single point of a molecule in our DFT code, with a search for lower electronic states, 2 runs (2 atoms): 12 to 23 s each on 8 vCPUs (AMD EPYC).", "rev-vdW-DF2 single point of a molecule in our DFT code, with a search for lower electronic states, 2 runs (2 atoms): 11 to 21 s each on 8 vCPUs (AMD EPYC).", "RPBE single point of a molecule in our DFT code, with a search for lower electronic states, 2 runs (2 atoms): 6 to 12 s each on 8 vCPUs (AMD EPYC).", "HSE06-D3(BJ) single point of a molecule in our DFT code, with a search for lower electronic states, 2 runs (2 atoms): 10 to 21 s each on 8 vCPUs (AMD EPYC).", "ωB97M-V single point of a molecule in our DFT code, with a search for lower electronic states (2 atoms): 26 s on 8 vCPUs (AMD EPYC).", "rev-vdW-DF2 single point in our DFT code, with a search for lower electronic states, 3 runs (158 to 160 atoms): 52 to 105 s each on 16 vCPUs (AMD EPYC).", "RPBE single point in our DFT code, with a search for lower electronic states, 3 runs (158 to 160 atoms): 62 to 81 s each on 16 vCPUs (AMD EPYC).", "HSE06-D3(BJ) single point in our DFT code, with a search for lower electronic states, 3 runs (158 to 160 atoms): 20 to 43 s each on one H200.", "ωB97M-V single point in our DFT code, with a search for lower electronic states, 2 runs (158 to 160 atoms): 67 to 80 s each on one H200.", "r²SCAN+rVV10 force constants by finite differences in our DFT code, 6 runs (158 to 160 atoms): 804 to 4,111 s each on 16 vCPUs (AMD EPYC, Intel Xeon).", "r²SCAN+rVV10 force constants by finite differences in our DFT code, 2 runs (2 atoms): 21 to 44 s each on 8 vCPUs (AMD EPYC).", "r²SCAN+rVV10 search for saddles and their ends in our DFT code, with the learned potential PET-MAD choosing the steps (160 atoms): 14,294 s on 16 vCPUs (AMD EPYC).", "rev-vdW-DF2 single points on 3 structures in our DFT code, with a search for lower electronic states (160 atoms): 423 s on 16 vCPUs (AMD EPYC).", "RPBE single points on 3 structures in our DFT code, with a search for lower electronic states (160 atoms): 400 s on 16 vCPUs (AMD EPYC).", "HSE06-D3(BJ) single points on 3 structures in our DFT code, with a search for lower electronic states (160 atoms): 66 s on one H200.", "single points of a molecule or a capped cluster in HSE06-D3(BJ), ωB97M-V, r²SCAN+rVV10, in a triple-zeta basis, in our DFT code, 3 runs (2 to 25 atoms): 6 to 67 s each on 8 vCPUs (Intel Xeon).", "CCSD(T) of a molecule or a capped cluster in a triple-zeta basis, with MP2 in a quadruple-zeta one, in our DFT code, 2 runs (25 atoms): 172 to 285 s each on 32 vCPUs (AMD EPYC, Intel Xeon).", "CCSD(T) of a molecule or a capped cluster in a triple-zeta basis, with MP2 in a quadruple-zeta one, in our DFT code (2 atoms): 7 s on 8 vCPUs (Intel Xeon)."]}